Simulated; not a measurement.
{"property": "hyperfine couplings of a paramagnetic defect, as ESR and ENDOR would see them", "host": "α-Al₂O₃", "formula": "Al2O3", "defect": "N on a site of O next to N on a site of O", "symbol": "N_O–N_O", "charge": 1, "spin_S": "1/2", "method": "Every coupling is calculated by DFT, and not measured, in the plane-wave PAW program VASP 6.6.1 (a patched build), with the tensors as in Szász, Hornos, Marsman and Gali (Phys. Rev. B 88, 075202). Each is under its method's name: the screened hybrid HSE06; DD-PBE0, an unscreened hybrid with a share of 1/ε∞ = 0.322 of exact exchange (with ε∞ from r²SCAN in our DFT code); the meta-GGA r²SCAN; or the GGA PBEsol. With less exact exchange a trapped carrier tends to spread further. The cell has 190 sites, on r²SCAN's lattice from our DFT code, with the Γ point alone, a cutoff of 400 eV and the PAW files Al_GW, N and O. The starting structure and the spin came from an earlier search over sites, shapes and spins, in r²SCAN and HSE06 in our DFT code. HSE06 relaxed it at that spin, aiming at forces under 0.05 eV/Å. Each method was then made self-consistent at that one structure and spin, from HSE06's orbitals. The contact term includes VASP's perturbative term for the core's polarisation at N and O, which VASP finds with a GGA's potential in every method. It leaves out the frozen core's polarisation at Al. The calculation is scalar-relativistic, with no spin–orbit coupling, and so has no g shift and no orbital term. It has no vibrations either. Nuclear spins, moments and abundances are from EasySpin's table, after Stone (IAEA INDC(NDS)-0658 and 0650).", "lab_check": "For nuclei other than transition-metal guests' own, the method passed its check against 73 measured couplings of 45 centres: HSE06's median error in a coupling's size was 7%, with 65 within 30%. DD-PBE0's was 7%, r²SCAN's 10% and PBEsol's 19%. HSE06's median error in 16 measured quadrupole couplings' sizes was 8%, and 58 of 71 centres had the point group of their source's model. Signs weren't checked, and many of the measured values were read from abstracts or from others' tables. Another 8 measured centres have no finished calculation.", "known_error": "In tests in HSE06 on a few centres, the largest coupling of the atom with the most spin changed by up to 7% in a cell twice as large (5 centres, in SiC, AlN, Si₃N₄ and HfO₂), by up to 3% with a higher cutoff and finer grids (9 centres), and by under 1% when relaxed further (10). In the first two of those tests, weaker couplings changed by up to 11% and 6%. All of those were at the Γ point. For five more centres in smaller cells of InGaZnO₄, In₂O₃ and ZnO, three of them at a mean-value point, the higher cutoff and finer grids changed none by over 4%. In narrower gaps the spin reaches further, and the errors are larger: for Se⁺ in Si, in PBEsol, 512 sites on a mesh changed the nearest Si's coupling by about 20%, and a weaker one by over a factor of two. Each PAW file was tested on a few small radicals or free ions, against all-electron X2C in PySCF in the same functional, with the coupling's operator by our own code. Each isotope below has VASP's error in a for the worst test with s-like spin, and for the worst with pure p or d spin, whose a comes from polarisation alone, where there was such a test. Those errors are percentages of the all-electron HSE06 value, and a positive one lies on the side away from zero. With p or d spin, much of r²SCAN's and PBEsol's difference from HSE06 in a is this error in the core's treatment, so b and the atoms' spins compare the functionals more fairly. The field gradients weren't tested in that way. Quadrupole couplings of B, Zn, Ga, Ge and In may be somewhat off. Searching 61 defects again, with three times the random moves, found a lower state at 7 of their 183 stable charges (4%).", "definitions": "Couplings are for H = S·A·I, with the state's whole spin S, and include the sign of the isotope's magnetic moment. The isotropic part a is the contact term. The axial part b is half of the dipolar principal value of largest size, so an axial tensor has a + 2b along its axis and a − b across it. At g = 2, 28.0 MHz splits a line by 1 mT. Vzz is the electric field gradient's principal value of largest size, and η is |Vxx − Vyy|/|Vzz|. In the methods other than HSE06, b and Vzz are from the principal values whose axes lie nearest to HSE06's. An atom's spin is the net spin, in electrons, of all the space that is nearer to it than to any other atom, so a vacancy's is shared among its neighbours. The parts by angular momentum are those within its PAW sphere, which misses much of a diffuse orbital and can take in some of a neighbour's. Places are in Å from the defect's middle. They and the axes are in the Cartesian frame of the primitive cell below. A small v is a vacancy.", "notes": ["The quadrupole coupling of Al may be somewhat too small, through its PAW file."], "structure_in_HSE06": {"in_words": "One N lies 0.62 Å from a 4-fold site of O, with 1 N at 1.42 Å, 3 Al at 1.93 to 2.05 Å and 1 O at 2.50 Å. One N lies 0.78 Å from a 4-fold site of O, with 1 N at 1.42 Å and 3 Al at 1.86 to 2.01 Å. Those two atoms are 1.42 Å apart.", "atoms_as_element_x_y_z_spin": ["N 0.21 -0.41 0.54 0.55", "N -0.21 0.41 -0.54 0.25", "Al 1.61 0.75 -0.40 0.02", "Al -1.17 -0.60 1.89 0.00", "Al -1.03 -0.71 -1.99 0.03", "Al -1.00 2.07 0.26 0.00", "Al 1.33 -2.04 0.05 0.00", "O 0.66 2.07 1.10 0.02", "O -0.10 -2.12 -1.25 0.02", "O -2.07 0.80 1.10 0.00", "Al 1.34 0.90 2.41 0.02"]}, "spin_on_all_atoms_by_element": {"HSE06": {"Al": 0.08, "N": 0.81, "O": 0.11}, "DD-PBE0": {"Al": 0.08, "N": 0.82, "O": 0.1}, "r²SCAN": {"Al": 0.08, "N": 0.79, "O": 0.13}, "PBEsol": {"Al": 0.09, "N": 0.75, "O": 0.16}}, "isotopes": {"¹⁴N": {"I": "1", "γ/2π_MHz/T": 3.078, "Q_barn": 0.02044, "natural_abundance_percent": 99.632, "tests_on_radicals": {"with s-like spin": {"all_electron_a_in_HSE06_MHz": 127, "VASP's_error_percent": {"HSE06": 2, "r²SCAN": 13, "PBEsol": 5}}, "with pure p spin": {"all_electron_a_in_HSE06_MHz": 26.2, "VASP's_error_percent": {"HSE06": 6, "r²SCAN": 67, "PBEsol": 22}}, "VASP's_error_in_b_in_HSE06_percent": 3}}, "²⁷Al": {"I": "5/2", "γ/2π_MHz/T": 11.103, "Q_barn": 0.1466, "natural_abundance_percent": 100.0, "tests_on_radicals": {"with s-like spin": {"all_electron_a_in_HSE06_MHz": 640, "VASP's_error_percent": {"HSE06": -1, "r²SCAN": -5, "PBEsol": 0}}, "with pure p spin": {"all_electron_a_in_HSE06_MHz": -118, "VASP's_error_percent": {"HSE06": 4, "r²SCAN": 11, "PBEsol": -4}}, "VASP's_error_in_b_in_HSE06_percent": 0}}, "¹⁷O": {"I": "5/2", "γ/2π_MHz/T": -5.774, "Q_barn": -0.0256, "natural_abundance_percent": 0.038, "tests_on_radicals": {"with s-like spin": {"all_electron_a_in_HSE06_MHz": -275, "VASP's_error_percent": {"HSE06": 3, "r²SCAN": 15, "PBEsol": 6}}, "with pure p spin": {"all_electron_a_in_HSE06_MHz": -58.8, "VASP's_error_percent": {"HSE06": 5, "r²SCAN": 69, "PBEsol": 19}}, "VASP's_error_in_b_in_HSE06_percent": 2}}}, "about_the_shells": "No symmetry was imposed on the runs. The approximate point group has those of the crystal's operations that keep the nearby atoms within 0.07 Å (0.2 Å in a flexible network, if its bonds match), and the main spins and their couplings within 15%, in HSE06 or on a mesh if one was run. Spins and tensors are averaged over it, since the supercell and its k-point often have less symmetry than the defect. Where they split like nuclei by more than that, the group found is too low. A shell is the nuclei of one element that lie about as far from the defect's middle and whose principal values match within about 5% of the largest, by symmetry or by chance. Its values are their mean, and its place, neighbours and axis are those of one of them. Only the defect's own atoms, those with the most spin and the most strongly coupled are given, and none that lies nearly as close to the defect's image in the next cell. The values are for one frozen structure, whose spin can be gathered on fewer atoms than ESR finds. A real centre that hops or tunnels between like distortions shows their average, and one on another of the host's sites may differ.", "approximate_point_group": "C1", "shells": [{"nucleus": "¹⁴N", "count": 1, "role": "the defect's own and the one with the most spin in HSE06", "place_Å": "0.21 -0.41 0.54", "neighbours": "1 N at 1.42 Å and 3 Al at 1.93 to 2.05 Å", "spin_on_each_atom": {"HSE06": 0.554, "DD-PBE0": 0.57, "r²SCAN": 0.546, "PBEsol": 0.49}, "spin_in_its_sphere_in_HSE06": {"s": 0.014, "p": 0.374}, "isotropic_a_MHz": {"HSE06": 20.3, "DD-PBE0": 22.6, "r²SCAN": 35.7, "PBEsol": 12.7}, "core's_part_of_a_in_HSE06_MHz": -28.8, "axial_b_MHz": {"HSE06": 29.1, "DD-PBE0": 29.9, "r²SCAN": 29.3, "PBEsol": 25.4}, "principal_values_in_HSE06_MHz": [78.6, -9.1, -8.51], "axis_of_b_in_HSE06": "0.57 0.76 0.31", "quadrupole_coupling_eQVzz/h_MHz": {"HSE06": -5.16, "DD-PBE0": -5.25, "r²SCAN": -5.21, "PBEsol": -4.78}, "η_in_HSE06": 0.28}, {"nucleus": "¹⁴N", "count": 1, "role": "the defect's own", "place_Å": "-0.21 0.41 -0.54", "from_the_nearest_atom_with_the_most_spin_Å": 1.42, "neighbours": "1 N at 1.42 Å and 3 Al at 1.86 to 2.01 Å", "spin_on_each_atom": {"HSE06": 0.253, "DD-PBE0": 0.248, "r²SCAN": 0.247, "PBEsol": 0.259}, "spin_in_its_sphere_in_HSE06": {"s": 0.005, "p": 0.167}, "isotropic_a_MHz": {"HSE06": 4.32, "DD-PBE0": 5.01, "r²SCAN": 11.2, "PBEsol": 2.08}, "core's_part_of_a_in_HSE06_MHz": -13.1, "axial_b_MHz": {"HSE06": 14.2, "DD-PBE0": 14.1, "r²SCAN": 14.0, "PBEsol": 13.9}, "principal_values_in_HSE06_MHz": [32.8, -10.2, -9.62], "axis_of_b_in_HSE06": "0.70 0.65 0.30", "quadrupole_coupling_eQVzz/h_MHz": {"HSE06": -5.09, "DD-PBE0": -5.12, "r²SCAN": -5.13, "PBEsol": -4.88}, "η_in_HSE06": 0.97}, {"nucleus": "²⁷Al", "count": 1, "place_Å": "-1.03 -0.71 -1.99", "from_the_nearest_atom_with_the_most_spin_Å": 2.83, "neighbours": "5 O at 1.84 to 1.98 Å and 1 N at 2.00 Å", "spin_on_each_atom": {"HSE06": 0.032, "DD-PBE0": 0.031, "r²SCAN": 0.032, "PBEsol": 0.033}, "spin_in_its_sphere_in_HSE06": {"s": 0.007, "p": 0.014, "d": 0.006}, "isotropic_a_MHz": {"HSE06": 64.6, "DD-PBE0": 64.3, "r²SCAN": 66.8, "PBEsol": 67.2}, "axial_b_MHz": {"HSE06": 6.61, "DD-PBE0": 6.55, "r²SCAN": 6.54, "PBEsol": 6.62}, "principal_values_in_HSE06_MHz": [77.9, 58.4, 57.7], "axis_of_b_in_HSE06": "0.39 0.60 0.70", "quadrupole_coupling_eQVzz/h_MHz": {"HSE06": 2.83, "DD-PBE0": 2.86, "r²SCAN": 2.66, "PBEsol": 2.74}, "η_in_HSE06": 0.89}, {"nucleus": "²⁷Al", "count": 1, "place_Å": "1.61 0.75 -0.40", "from_the_nearest_atom_with_the_most_spin_Å": 2.05, "neighbours": "4 O at 1.76 to 2.22 Å and 2 N at 1.86 to 2.05 Å", "spin_on_each_atom": {"HSE06": 0.024, "DD-PBE0": 0.022, "r²SCAN": 0.022, "PBEsol": 0.028}, "spin_in_its_sphere_in_HSE06": {"s": -0.002, "p": 0.005, "d": 0.012}, "isotropic_a_MHz": {"HSE06": -22.2, "DD-PBE0": -26.7, "r²SCAN": -16.2, "PBEsol": -2.32}, "axial_b_MHz": {"HSE06": 3.88, "DD-PBE0": 3.9, "r²SCAN": 3.6, "PBEsol": 3.71}, "principal_values_in_HSE06_MHz": [-26.7, -25.5, -14.4], "axis_of_b_in_HSE06": "0.65 -0.44 0.63", "quadrupole_coupling_eQVzz/h_MHz": {"HSE06": 8.36, "DD-PBE0": 8.45, "r²SCAN": 8.15, "PBEsol": 8.11}, "η_in_HSE06": 0.96}, {"nucleus": "¹⁷O", "count": 1, "place_Å": "-1.81 -2.12 1.01", "from_the_nearest_atom_with_the_most_spin_Å": 2.68, "neighbours": "4 Al at 1.85 to 2.00 Å", "spin_on_each_atom": {"HSE06": 0.023, "DD-PBE0": 0.021, "r²SCAN": 0.027, "PBEsol": 0.031}, "spin_in_its_sphere_in_HSE06": {"s": 0.001, "p": 0.019}, "isotropic_a_MHz": {"HSE06": -8.92, "DD-PBE0": -9.16, "r²SCAN": -10.2, "PBEsol": -7.95}, "core's_part_of_a_in_HSE06_MHz": 3.13, "axial_b_MHz": {"HSE06": -4.17, "DD-PBE0": -3.96, "r²SCAN": -4.85, "PBEsol": -5.3}, "principal_values_in_HSE06_MHz": [-17.3, -4.75, -4.74], "axis_of_b_in_HSE06": "0.71 0.65 -0.27", "quadrupole_coupling_eQVzz/h_MHz": {"HSE06": 2.3, "DD-PBE0": 2.33, "r²SCAN": 2.14, "PBEsol": 2.02}, "η_in_HSE06": 0.33}, {"nucleus": "²⁷Al", "count": 1, "place_Å": "-1.17 -0.60 1.89", "from_the_nearest_atom_with_the_most_spin_Å": 1.93, "neighbours": "5 O at 1.84 to 1.99 Å and 1 N at 1.93 Å", "spin_on_each_atom": {"HSE06": 0.001, "DD-PBE0": 0.001, "r²SCAN": 0.0, "PBEsol": 0.002}, "spin_in_its_sphere_in_HSE06": {"s": -0.001, "p": -0.002, "d": 0.001}, "isotropic_a_MHz": {"HSE06": -13.4, "DD-PBE0": -14.3, "r²SCAN": -15.6, "PBEsol": -10.6}, "axial_b_MHz": {"HSE06": 1.47, "DD-PBE0": 1.47, "r²SCAN": 1.26, "PBEsol": 1.42}, "principal_values_in_HSE06_MHz": [-15.1, -14.5, -10.4], "axis_of_b_in_HSE06": "-0.52 0.07 0.85", "quadrupole_coupling_eQVzz/h_MHz": {"HSE06": -4.77, "DD-PBE0": -4.76, "r²SCAN": -4.72, "PBEsol": -4.86}, "η_in_HSE06": 0.94}, {"nucleus": "¹⁷O", "count": 1, "place_Å": "2.79 0.76 1.00", "from_the_nearest_atom_with_the_most_spin_Å": 2.87, "neighbours": "4 Al at 1.83 to 2.03 Å", "spin_on_each_atom": {"HSE06": 0.017, "DD-PBE0": 0.016, "r²SCAN": 0.018, "PBEsol": 0.019}, "spin_in_its_sphere_in_HSE06": {"s": 0.001, "p": 0.013}, "isotropic_a_MHz": {"HSE06": -6.26, "DD-PBE0": -6.37, "r²SCAN": -7.31, "PBEsol": -6.0}, "core's_part_of_a_in_HSE06_MHz": 2.14, "axial_b_MHz": {"HSE06": -2.97, "DD-PBE0": -2.91, "r²SCAN": -3.23, "PBEsol": -3.24}, "principal_values_in_HSE06_MHz": [-12.2, -3.33, -3.26], "axis_of_b_in_HSE06": "0.90 0.42 0.07", "quadrupole_coupling_eQVzz/h_MHz": {"HSE06": 2.27, "DD-PBE0": 2.27, "r²SCAN": 2.18, "PBEsol": 2.13}, "η_in_HSE06": 0.51}, {"nucleus": "²⁷Al", "count": 1, "place_Å": "1.33 -2.04 0.05", "from_the_nearest_atom_with_the_most_spin_Å": 2.04, "neighbours": "5 O at 1.85 to 1.97 Å and 1 N at 2.04 Å", "spin_on_each_atom": {"HSE06": 0.003, "DD-PBE0": 0.002, "r²SCAN": 0.002, "PBEsol": 0.004}, "spin_in_its_sphere_in_HSE06": {"s": -0.001, "p": -0.001, "d": 0.002}, "isotropic_a_MHz": {"HSE06": -9.56, "DD-PBE0": -10.3, "r²SCAN": -10.5, "PBEsol": -7.05}, "axial_b_MHz": {"HSE06": 1.59, "DD-PBE0": 1.6, "r²SCAN": 1.49, "PBEsol": 1.48}, "principal_values_in_HSE06_MHz": [-11.4, -10.9, -6.39], "axis_of_b_in_HSE06": "0.72 -0.67 -0.18", "quadrupole_coupling_eQVzz/h_MHz": {"HSE06": 3.04, "DD-PBE0": 3.09, "r²SCAN": 2.85, "PBEsol": 2.84}, "η_in_HSE06": 0.67}], "agreement_between_methods": {"about": "Each is against HSE06. The overlap is 1 − Σ|s − s′|/Σ(|s| + |s′|) over all atoms, and is 1 where their spins are the same. The counts and the mean are over the shells above that have a principal value of 5 MHz or more in HSE06, and the mean is of the changes' sizes, in the principal value whose axis lies nearest to that of HSE06's largest.", "DD-PBE0": {"overlap_of_the_atoms'_spins": 0.98, "shells_with_the_same_sign_of_a": "8 of 8", "same_strongest_shell": true, "mean_change_in_the_largest_principal_value_percent": 5}, "r²SCAN": {"overlap_of_the_atoms'_spins": 0.98, "shells_with_the_same_sign_of_a": "8 of 8", "same_strongest_shell": true, "mean_change_in_the_largest_principal_value_percent": 14}, "PBEsol": {"overlap_of_the_atoms'_spins": 0.94, "shells_with_the_same_sign_of_a": "8 of 8", "same_strongest_shell": false, "mean_change_in_the_largest_principal_value_percent": 20}}, "host_crystal": {"space_group": "R-3c", "primitive_cell_Å": ["-4.7596 0.0000 0.0000", "2.3798 -4.1219 0.0000", "-2.3798 1.3740 4.3321"], "supercell_matrix": [[-2, -3, -1], [0, 2, -1], [3, 0, -1]], "nearest_image_Å": 12.7}, "run_times": ["a rough start in PBEsol or PBEsol+U, an HSE06 relaxation, and the couplings in HSE06 and then in the three other methods, in VASP (190 atoms): 3,195 s on 16 vCPUs (AMD EPYC)."]}